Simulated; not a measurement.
{"formula": "AlN", "space_group": "P6_3mc", "property": "the electronic and static permittivities, Born charges and optical vibrations at Γ", "method": {"name": "the dielectric response, starting from the crystal as relaxed in BLYP", "program": "our DFT code", "run_in": "BLYP", "as_run": ["Our DFT code calculated the response to a field and the vibrations at Γ by perturbation theory in BLYP, for the relaxed crystal."], "by_quantity": ["birefringence: BLYP, of the electrons alone, at long wavelengths; in size", "refractive index: BLYP, of the electrons alone, at long wavelengths"], "in_general": "Perturbation theory gives the electronic permittivity and, except in most magnets, the Born charges. Where it can't take the ground state's functional, another stands in. Harmonic vibrations give the ions' part. Against measurements, r²SCAN's electronic permittivity was typically 5% off (HSE06's 2%), at worst 31% high or 66% low, and the top frequency 3%. Across 120 crystals, r²SCAN's static permittivity was typically 4% off below 20, and 21% above. Our DFT code gives the electrons' response and force constants. A repeat uses VASP. Our own scripts take slopes where runs give only forces or Berry phases, impose symmetry and sum rules, find the modes, and apply Gonze and Lee's formulas."}, "notes": ["Our DFT code calculated the response to a field and the vibrations at Γ by perturbation theory in BLYP, for the relaxed crystal."], "structure": {"cell": {"a": 3.142, "c": 5.053}, "sites": [["Al", "2b", "1/3", "2/3", 0], ["N", "2b", "1/3", "2/3", 0.3807]], "relaxed_in": "BLYP", "starting_structure": "a measured one from the Crystallography Open Database"}, "values": {"electronic_permittivity": 4.38, "static_permittivity": 8.7, "refractive_index": 2.092, "birefringence": 0.045, "lowest_optical_vibration_at_Γ_in_cm⁻¹": 245, "highest_vibration_at_Γ_without_the_longitudinal_shift_in_cm⁻¹": 708, "highest_vibration_at_Γ_with_the_longitudinal_shift_in_cm⁻¹": 878}, "notes_on_the_results": {"notes": ["Electronic permittivity ε∞, with the ions held: 4.31 in the plane of a and b and 4.50 along c, with a mean of 4.38. Well below the gap and above the vibrations, the mean gives a refractive index of 2.092, and the birefringence is 0.045, with the higher index for a field along c.", "Born charges in e, as means over directions: Al +2.59, N −2.59. For a shift and a field along c they are +2.68 and −2.68.", "Static permittivity, with the ions free and the cell held: 8.26 in the plane of a and b and 9.71 along c, with a mean of 8.74. Of the 4.36 that the ions add to the mean, 2.63 comes from the vibration at 635 cm⁻¹ (kinetic energy 66% N and 34% Al) and 1.73 from that at 585 cm⁻¹ (66% N and 34% Al). The polar vibrations' mean frequency, weighted by what each adds and taken over inverse squares, is 613 cm⁻¹.", "Optical vibrations at Γ, without the longitudinal shift, in cm⁻¹: 245 (×2), 537, 585*, 618 (×2), 635* (×2), 708. Those marked * are infrared-active. The lowest one's kinetic energy is 72% Al and 28% N, and the highest one's 99% N. With the field that a long polar wave brings, the highest frequency in any direction is 878 cm⁻¹, and that vibration's kinetic energy is 66% N and 34% Al."]}, "run_times": {"this_calculation": ["Our DFT code, BLYP DFPT Γ-point phonons, permittivity and Born charges with their ground state (4 atoms, 320 k-points, 384-point k-mesh for the field's response in a reduced basis): 13 s on 4 vCPUs (Intel Xeon)."]}}